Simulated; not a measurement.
{"formula": "Ba8RhPt2Sb", "space_group": "P2/m", "property": "Bader charges", "method": {"name": "r²SCAN, with Bader's analysis of the density", "program": "our DFT code", "known_error": "In our tests on over 100 crystals, our DFT code's and VASP's mean charges of an element differed by 0.01 e in the median, and by about 0.3 e at most, in perchlorates, where our DFT code's match a calculation with all the electrons."}, "notes": ["Sites are numbered by element in the order of the structure's list, and are given only where an element's atoms differ by 0.05 e or more.", "A Bader charge is not an oxidation state: in a salt it's usually smaller, and in an alloy it also counts how the atoms share the space.", "Our own script averages the atoms' charges, and gives any maximum of the density on a bond between two like atoms of a non-metal or metalloid to those atoms.", "Electrons between the atoms, as in an electride, count as an atom's unless the density has a maximum there.", "The values leave out spin–orbit coupling."], "values": {"mean_charges_e": {"Ba": 0.96, "Rh": -1.91, "Pt": -1.92, "Sb": -1.93}, "charges_of_unlike_sites_e": {"Ba1": 0.74, "Ba2": 1.12, "Ba3": 0.99}, "mean_basin_volumes_Å3": {"Ba": 42.4, "Rh": 45.7, "Pt": 52.2, "Sb": 66.7}}, "structure": {"cell": {"a": 7.588, "b": 9.657, "c": 7.586, "beta": 91.44}, "sites": [["Ba", "2m", 0.2959, 0, 0.701], ["Ba", "2n", 0.3132, 0.5, 0.6843], ["Ba", "4o", 0.2021, 0.2233, 0.1988], ["Rh", "1a", 0, 0, 0], ["Pt", "2l", 0.5, 0.2467, 0.5], ["Sb", "1b", 0, 0.5, 0]], "relaxed_in": "r²SCAN", "starting_structure": "a calculated one from the Alexandria database"}, "ground_state": {"method": "r²SCAN", "program": "our DFT code", "energy_above_hull_meV_per_atom": 97, "magnetic_order": "none"}, "notes_on_the_results": {"notes": ["The remaining notes are on the crystal's structure and ground state.", "The crystal's structure is within 0.1 Å of space group Cmmm."]}, "run_times": {"this_property": ["Our DFT code, r²SCAN single point with Bader charges (12 atoms, 168 k-points): 18 s on 16 vCPUs (AMD EPYC)."]}}